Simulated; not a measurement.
{"subject": "A step of wet etching: the Si–H bond of Si(SiH₃)(OH)₂–H, attacked in water by H₂O₂, as an oxidant, with 3 further water molecules", "context": "The cluster is a free molecule that stands for one site of silicon, with no lattice to hold it. The etchant is met in peroxide baths. Clusters and etchants are crossed systematically, so this needn't be a workable etch, and one step's rate isn't a film's etch rate.", "cluster_smiles": "O[Si:1](O)([SiH3])[H:2]", "etchant_smiles": "[OH:3][OH:4]", "numbered_atoms": "1 is the centre, 2 leaves it, and 3 or an atom like it attacks, and parts from 4. Protons on N, O, S and halogens are free to move, so the names are of the starting forms.", "total_charge": 0, "method": {"search": "A learned potential (OrbMol-v2), with a correction for the solvent that we fitted to DFT, searched at random for the complexes, intermediates and saddles, with protons passing directly or by way of the other molecules. It kept only paths on which the named etchant breaks the named bond, though a water may bind the centre too, and which leave the cluster's other bonds whole. So an attack by another of the molecules, on another bond or on a capping group may be faster. Most of that search ran on a quicker network that we taught to copy the potential, which then refined the lowest. All structures are closed shells, so no path by way of radicals, or of the solid's own electrons and holes, was searched.", "structures_and_vibrations": "B3LYP-D4 in PySCF, in a C-PCM continuum of water with SMD's radii (but at least 2 Å for metals), then converged the lowest candidates, followed each saddle downhill to both its ends by relaxations in short steps, and gave the vibrations, by differences of its forces. Its basis is def2-SVP on H to F, and def2-TZVP on heavier atoms without the main groups' f functions, with diffuse functions on N, chalcogens and halogens. Every structure, vibration and energy here is from DFT or beyond. ", "energies": "Final energies are single points by PySCF, in the def2-TZVPD basis with density fitting, in SMD's continuum of water at 25 °C, with SMD18's radii for Br and I and at least 2 Å for each metal. Elements past Kr have def2's scalar-relativistic core potentials, and there is no other relativity, no spin–orbit coupling and no counterpoise correction. The second continuum is C-PCM, with 1.2 times the van der Waals radii (1.32 Å for H, and at least 2.4 Å for metals) and no surface tensions. The values in a vacuum are on the same structures. There most ions with two or more negative charges don't bind their last electrons, which only the basis holds in. CCSD(T) is a composite estimate of its basis limit in a vacuum, with ωB97M-V's solvation energy added: Hartree–Fock in quadruple zeta, MP2's correlation extrapolated from triple and quadruple zeta (both by PySCF), and Psi4's DLPNO-CCSD(T) less its local MP2 in triple zeta, with its normal cut-offs, but for a tight one on pairs and looser ones on triples. The bases are jun-cc-pV(n+d)Z for H, B to F and Al to Cl, cc-pwCVnZ for the d block, and aug-cc-pwCVnZ less its highest diffuse shell for the heavier p block, with core potentials from Cu on. The d block's outer cores and the heavier p block's d shells are correlated, and other cores are frozen. On 14 small reactions of ours, the local approximation was 0.014 eV (0.6% of their mean size) from canonical CCSD(T) on average, and at most 0.04 eV (3%), and bound every complex a little too weakly.", "charges_and_bond_orders": "Charges, Wiberg's bond orders (both in intrinsic atomic orbitals) and frontier levels are ωB97M-V's in SMD. Atoms are numbered by their lines in that point's own structure, and angles are in degrees.", "free_energies": "A free energy adds to each method's energy the zero-point and thermal terms of a rigid rotor and harmonic oscillator, with Grimme's free-rotor entropy for soft modes, at 1 mol/L. Each state is the lowest arrangement that was found for it, with no symmetry number or entropy of conformers, so values are for one bond. Changes of conformer and of hydrogen bonds, the moves of protons away from an intermediate's centre or within the reactants' and products' complexes, and a metal's uptake of water are all taken to be fast.", "barriers_and_rates": "The barrier is the largest rise in free energy along the path, from the separate reactants, their complex, or any intermediate that is reached before that rise's top. B3LYP-D4, with estimated thermal terms, judges which minima off the path are so reached. But where such a minimum seemed deep enough to raise the barrier, and its way in lay within about 30 kJ/mol of that top, ωB97M-V at 25 °C settles it for all methods. Every method's barrier is along the path that is lowest by ωB97M-V, which needn't be its own lowest. Rates are Eyring's, with no tunnelling or recrossing. The continuum is that of pure water at 25 °C at every temperature, which is a rough stand-in for a hot or concentrated bath, and its own entropy is counted in the energy. Bringing molecules together costs a gas's entropy here, so a barrier from the separate reactants probably grows too fast with temperature, by roughly 15 kJ/mol in 100 K, and these rates give no reliable activation energy."}, "known_errors": "These calculations missed their check against measurements, in every method. On 31 measured rates of molecules in water, ωB97M-V's barriers are 13 kJ/mol (17%) off on average, which is over a hundredfold in rate. It orders 49 of 53 clearly different pairs of molecules' rates rightly, but its differences are about as far off as the measured ones are large. Against 19 etch rates of Si, Ge and their compounds, each taken as one site's barrier, it's 27 kJ/mol (30%) off, and orders only 16 of 21 clear pairs rightly, so it doesn't predict selectivities. Its 22 activation energies are 30 kJ/mol (51%) too low on average. No molecule tested an oxidation, fluoride's attack on Si, or any bond of Si or Ge but Si–O, and nothing tested HfO₂, ZrO₂, a low-k film or any III–V compound but AlN. For Si–Si and Si–H bonds, ωB97M-V's barriers are 4 kJ/mol (5%) off on average against five etch rates of silicon, in baths with no oxidant. In our oxidations by peroxides, ωB97M-V is on average 14 kJ/mol (about 12% of the barrier) above CCSD(T) at 100 highest saddles whose O–O is over 1.7 Å, by up to 49, but on average level with it at 292 shorter ones. So a barrier with a long O–O is probably too high, and its choice between two mechanisms with unlike O–O lengths is unreliable. The products' complex is the lowest oxidised form that was found, which may lie further steps beyond the last saddle. In our own tests, three new searches in place of the one, with an earlier and less thorough way of following them up, moved 102 barriers by 4 kJ/mol (6%) on average, 13 of them by over 10, and by at most 26. Converging and vibrating the structures again in a triple-zeta basis on every atom moved 21 smaller cases' barriers by 1.2 kJ/mol (1.4%) on average, and by at most 4. The forces leave out the grid's response. Adding it, on a finer grid, moved 34 structures' free energies by 0.3 kJ/mol on average (0.4% of a typical barrier), and by at most 3.", "separate_reactants": {"about": "The zero of every level is the cluster alone at 1 mol/L, and the etchant together with its waters at 1 mol/L, each in the continuum.", "cluster": {"centre": "Si2", "centre's_charge": 1.24, "centre's_neighbours": [{"atoms": "Si2–H6", "group": "H, which leaves", "length_ang": 1.486, "bond_order": 0.87, "charge": -0.21}, {"atoms": "Si2–O1", "group": "OH", "length_ang": 1.658, "bond_order": 0.75, "charge": -0.92, "hydrogen_bonds_accepted": 0, "angle_from_the_leaving_atom": 109}, {"atoms": "Si2–O3", "group": "OH", "length_ang": 1.658, "bond_order": 0.75, "charge": -0.92, "hydrogen_bonds_accepted": 0, "angle_from_the_leaving_atom": 109}, {"atoms": "Si2–Si4", "group": "SiH₃", "length_ang": 2.342, "bond_order": 0.96, "charge": 0.35, "angle_from_the_leaving_atom": 115}], "highest_filled_eV": -10.141, "lowest_empty_eV": 0.832}, "etchant_with_its_waters": {"molecules": "H₂O₂ + 3 H₂O", "highest_filled_eV": -10.452}}, "mechanism": "oxidation in several steps", "lowest_path_found": [{"point": "the reactants' complex", "molecules": "Si₂H₆O₂ + H₂O₂ + 3 H₂O", "free_energy_at_25_C_kJ_per_mol": {"ωB97M-V": 21.4, "PBE0-D3(BJ)": 15.3, "r²SCAN-D4": 12.0, "LC-ωPBE-D3(BJ)": 23.8, "CCSD(T)": 25.0, "ωB97M-V in C-PCM": 19.5}, "energy_without_thermal_terms_by_ωB97M-V_kJ_per_mol": -42.3, "centre": "Si2", "centre's_charge": 1.22, "centre's_neighbours": [{"atoms": "Si2–H5", "group": "H, which leaves", "length_ang": 1.478, "bond_order": 0.9, "charge": -0.17}, {"atoms": "Si2–O1", "group": "OH", "length_ang": 1.658, "bond_order": 0.76, "charge": -0.9, "hydrogen_bonds_accepted": 1, "angle_from_the_leaving_atom": 106}, {"atoms": "Si2–O3", "group": "OH", "length_ang": 1.663, "bond_order": 0.74, "charge": -0.89, "hydrogen_bonds_accepted": 1, "angle_from_the_leaving_atom": 105}, {"atoms": "Si2–Si4", "group": "SiH₃", "length_ang": 2.353, "bond_order": 0.93, "charge": 0.32, "angle_from_the_leaving_atom": 114}]}, {"point": "saddle 1", "what": "Between the two ends of its descents, Si2–O7 forms and H17 moves from O7 to O9.", "unstable_mode_per_cm": "445i", "that_mode_mostly_changes": ["O7–H17", "O9–H17"], "free_energy_at_25_C_kJ_per_mol": {"ωB97M-V": 66.6, "PBE0-D3(BJ)": 60.9, "r²SCAN-D4": 48.1, "LC-ωPBE-D3(BJ)": 68.4, "CCSD(T)": 76.6, "ωB97M-V in C-PCM": 68.9}, "energy_without_thermal_terms_by_ωB97M-V_kJ_per_mol": 12.6, "note": "By ωB97M-V, with the thermal terms, it lies under a neighbouring minimum, and so is no barrier from that side.", "centre": "Si2", "centre's_charge": 1.23, "centre's_neighbours": [{"atoms": "Si2–H5", "group": "H, which leaves", "length_ang": 1.522, "bond_order": 0.78, "charge": -0.27}, {"atoms": "Si2–O1", "group": "OH", "length_ang": 1.706, "bond_order": 0.66, "charge": -0.88, "hydrogen_bonds_accepted": 1, "angle_from_the_leaving_atom": 95}, {"atoms": "Si2–O3", "group": "OH", "length_ang": 1.677, "bond_order": 0.72, "charge": -0.91, "hydrogen_bonds_accepted": 0, "angle_from_the_leaving_atom": 94}, {"atoms": "Si2–Si4", "group": "SiH₃", "length_ang": 2.364, "bond_order": 0.89, "charge": 0.28, "angle_from_the_leaving_atom": 94}, {"atoms": "Si2–O7", "group": "O(O)", "length_ang": 1.994, "bond_order": 0.34, "charge": -0.47, "hydrogen_bonds_accepted": 1, "angle_from_the_leaving_atom": 178}], "other_changing_bonds": [{"atoms": "O7–H17", "length_ang": 1.267, "bond_order": 0.37}, {"atoms": "O9–H17", "length_ang": 1.158, "bond_order": 0.47}]}, {"point": "intermediate 1", "what": "an adduct", "molecules": "Si₂H₇O₄⁻ + H₃O⁺ + 2 H₂O", "free_energy_at_25_C_kJ_per_mol": {"ωB97M-V": 75.9, "PBE0-D3(BJ)": 70.1, "r²SCAN-D4": 57.7, "LC-ωPBE-D3(BJ)": 81.0, "CCSD(T)": 86.4, "ωB97M-V in C-PCM": 80.4}, "energy_without_thermal_terms_by_ωB97M-V_kJ_per_mol": 11.4, "centre": "Si2", "centre's_charge": 1.25, "centre's_neighbours": [{"atoms": "Si2–H5", "group": "H, which leaves", "length_ang": 1.503, "bond_order": 0.82, "charge": -0.25}, {"atoms": "Si2–O1", "group": "OH", "length_ang": 1.721, "bond_order": 0.62, "charge": -0.85, "hydrogen_bonds_accepted": 1, "angle_from_the_leaving_atom": 112}, {"atoms": "Si2–O3", "group": "OH", "length_ang": 1.747, "bond_order": 0.6, "charge": -0.96, "hydrogen_bonds_accepted": 0, "angle_from_the_leaving_atom": 94}, {"atoms": "Si2–Si4", "group": "SiH₃", "length_ang": 2.371, "bond_order": 0.86, "charge": 0.28, "angle_from_the_leaving_atom": 130}, {"atoms": "Si2–O6", "group": "O(O)", "length_ang": 1.854, "bond_order": 0.47, "charge": -0.53, "hydrogen_bonds_accepted": 1, "angle_from_the_leaving_atom": 87}]}, {"point": "saddle 2", "what": "Between the two ends of its descents, H5–O6 forms, Si2–H5 breaks, O6–O7 breaks and H18 moves from O8 to O7.", "unstable_mode_per_cm": "585i", "that_mode_mostly_changes": ["H5–O6", "O6–O7"], "free_energy_at_25_C_kJ_per_mol": {"ωB97M-V": 122.9, "PBE0-D3(BJ)": 99.7, "r²SCAN-D4": 61.2, "LC-ωPBE-D3(BJ)": 140.8, "CCSD(T)": 121.4, "ωB97M-V in C-PCM": 124.3}, "energy_without_thermal_terms_by_ωB97M-V_kJ_per_mol": 62.0, "centre": "Si2", "centre's_charge": 1.32, "centre's_neighbours": [{"atoms": "Si2–H5", "group": "H, which leaves", "length_ang": 1.595, "bond_order": 0.55, "charge": -0.2}, {"atoms": "Si2–O1", "group": "OH", "length_ang": 1.694, "bond_order": 0.66, "charge": -0.89, "hydrogen_bonds_accepted": 1, "angle_from_the_leaving_atom": 92}, {"atoms": "Si2–O3", "group": "OH", "length_ang": 1.726, "bond_order": 0.58, "charge": -0.89, "hydrogen_bonds_accepted": 1, "angle_from_the_leaving_atom": 165}, {"atoms": "Si2–Si4", "group": "SiH₃", "length_ang": 2.363, "bond_order": 0.87, "charge": 0.27, "angle_from_the_leaving_atom": 90}, {"atoms": "Si2–O6", "group": "O(O)", "length_ang": 1.709, "bond_order": 0.65, "charge": -0.57, "hydrogen_bonds_accepted": 0, "angle_from_the_leaving_atom": 65}], "other_changing_bonds": [{"atoms": "H5–O6", "length_ang": 1.776, "bond_order": 0.18}, {"atoms": "O6–O7", "length_ang": 1.669, "bond_order": 0.74}, {"atoms": "O7–H18", "length_ang": 1.489, "bond_order": 0.21}, {"atoms": "O8–H18", "length_ang": 1.046, "bond_order": 0.62}]}, {"point": "the products' complex", "molecules": "Si₂H₆O₃ + 4 H₂O", "free_energy_at_25_C_kJ_per_mol": {"ωB97M-V": -435.0, "PBE0-D3(BJ)": -434.7, "r²SCAN-D4": -440.0, "LC-ωPBE-D3(BJ)": -434.7, "CCSD(T)": -442.0, "ωB97M-V in C-PCM": -436.7}, "energy_without_thermal_terms_by_ωB97M-V_kJ_per_mol": -497.7, "centre": "Si2", "centre's_charge": 1.55, "centre's_neighbours": [{"atoms": "Si2–H5", "group": "H(O), which leaves", "length_ang": 2.277, "bond_order": 0, "charge": 0.42}, {"atoms": "Si2–O1", "group": "OH", "length_ang": 1.641, "bond_order": 0.76, "charge": -0.94, "hydrogen_bonds_accepted": 0}, {"atoms": "Si2–O3", "group": "OH", "length_ang": 1.647, "bond_order": 0.76, "charge": -0.91, "hydrogen_bonds_accepted": 1}, {"atoms": "Si2–Si4", "group": "SiH₃", "length_ang": 2.344, "bond_order": 0.9, "charge": 0.28}, {"atoms": "Si2–O7", "group": "OH", "length_ang": 1.652, "bond_order": 0.74, "charge": -0.91, "hydrogen_bonds_accepted": 0}]}], "barrier": {"at_25_C_kJ_per_mol": {"ωB97M-V": 122.9, "PBE0-D3(BJ)": 99.7, "r²SCAN-D4": 61.2, "LC-ωPBE-D3(BJ)": 140.8, "CCSD(T)": 121.4, "ωB97M-V in C-PCM": 124.3}, "range_over_the_methods_kJ_per_mol": 79.6, "that_range_as_percent_of_ωB97M-V's_barrier": 65, "by_ωB97M-V_it_runs": "from the separate reactants to saddle 2", "its_parts_by_ωB97M-V_kJ_per_mol": {"energy_in_a_vacuum": 3.8, "the_continuum": 58.2, "zero_point_energy": 3.7, "thermal_enthalpy": -5.4, "minus_T_times_entropy": 62.5}, "the_same_rise_by_the_structures'_B3LYP-D4_kJ_per_mol": 102.5}, "rates": [{"celsius": 25, "barrier_by_ωB97M-V_kJ_per_mol": 122.9, "log10_of_the_rate_per_second_with_1_mol_per_L_of_etchant": {"ωB97M-V": -8.7, "PBE0-D3(BJ)": -4.7, "r²SCAN-D4": 2.1, "LC-ωPBE-D3(BJ)": -11.9, "CCSD(T)": -8.5, "ωB97M-V in C-PCM": -9.0}, "log10_of_the_dilute_rate_constant_from_the_separate_reactants_by_ωB97M-V_L_per_mol_s": -8.7}, {"celsius": 80, "barrier_by_ωB97M-V_kJ_per_mol": 134.8, "log10_of_the_rate_per_second_with_1_mol_per_L_of_etchant": {"ωB97M-V": -7.1, "PBE0-D3(BJ)": -3.6, "r²SCAN-D4": 2.1, "LC-ωPBE-D3(BJ)": -9.7, "CCSD(T)": -6.8, "ωB97M-V in C-PCM": -7.3}}], "another_path": {"mechanism": "oxidation in several steps", "points": ["the reactants' complex", {"point": "saddle 3", "what": "Between the two ends of its descents, Si2–O7 forms, H17 moves from O10 to O1, H19 moves from O7 to O8 and H23 moves from O8 to O10.", "unstable_mode_per_cm": "596i", "that_mode_mostly_changes": ["O8–H23", "O10–H23"], "free_energy_at_25_C_kJ_per_mol": {"ωB97M-V": 78.2, "PBE0-D3(BJ)": 71.3, "r²SCAN-D4": 56.5, "LC-ωPBE-D3(BJ)": 79.4, "CCSD(T)": 90.3, "ωB97M-V in C-PCM": 86.5}, "energy_without_thermal_terms_by_ωB97M-V_kJ_per_mol": 27.5, "centre": "Si2", "centre's_charge": 1.24, "centre's_neighbours": [{"atoms": "Si2–H5", "group": "H, which leaves", "length_ang": 1.486, "bond_order": 0.85, "charge": -0.23}, {"atoms": "Si2–O1", "group": "OH", "length_ang": 1.711, "bond_order": 0.65, "charge": -0.87, "hydrogen_bonds_accepted": 1, "angle_from_the_leaving_atom": 115}, {"atoms": "Si2–O3", "group": "OH", "length_ang": 1.754, "bond_order": 0.59, "charge": -0.95, "hydrogen_bonds_accepted": 0, "angle_from_the_leaving_atom": 91}, {"atoms": "Si2–Si4", "group": "SiH₃", "length_ang": 2.376, "bond_order": 0.86, "charge": 0.26, "angle_from_the_leaving_atom": 124}, {"atoms": "Si2–O7", "group": "O(O)", "length_ang": 1.885, "bond_order": 0.44, "charge": -0.52, "hydrogen_bonds_accepted": 1, "angle_from_the_leaving_atom": 88}], "other_changing_bonds": [{"atoms": "O1–H17", "length_ang": 1.541, "bond_order": 0.18}, {"atoms": "O7–H19", "length_ang": 1.544, "bond_order": 0.18}, {"atoms": "O8–H19", "length_ang": 1.028, "bond_order": 0.66}, {"atoms": "O8–H23", "length_ang": 1.228, "bond_order": 0.4}, {"atoms": "O10–H17", "length_ang": 1.028, "bond_order": 0.65}, {"atoms": "O10–H23", "length_ang": 1.191, "bond_order": 0.44}]}, {"point": "intermediate 2", "what": "an adduct", "molecules": "Si₂H₈O₄ + 3 H₂O", "free_energy_at_25_C_kJ_per_mol": {"ωB97M-V": 45.4, "PBE0-D3(BJ)": 45.6, "r²SCAN-D4": 39.0, "LC-ωPBE-D3(BJ)": 47.8, "CCSD(T)": 52.5, "ωB97M-V in C-PCM": 46.3}, "energy_without_thermal_terms_by_ωB97M-V_kJ_per_mol": -11.2, "centre": "Si2", "centre's_charge": 1.21, "centre's_neighbours": [{"atoms": "Si2–H5", "group": "H, which leaves", "length_ang": 1.483, "bond_order": 0.85, "charge": -0.2}, {"atoms": "Si2–O1", "group": "OH₂", "length_ang": 2.001, "bond_order": 0.34, "charge": -0.73, "hydrogen_bonds_accepted": 0, "angle_from_the_leaving_atom": 84}, {"atoms": "Si2–O3", "group": "OH", "length_ang": 1.691, "bond_order": 0.68, "charge": -0.88, "hydrogen_bonds_accepted": 1, "angle_from_the_leaving_atom": 121}, {"atoms": "Si2–Si4", "group": "SiH₃", "length_ang": 2.354, "bond_order": 0.91, "charge": 0.29, "angle_from_the_leaving_atom": 122}, {"atoms": "Si2–O6", "group": "O(O)", "length_ang": 1.774, "bond_order": 0.56, "charge": -0.57, "hydrogen_bonds_accepted": 0, "angle_from_the_leaving_atom": 87}]}, {"point": "saddle 4", "what": "Between the two ends of its descents, H5–O6 forms, Si2–H5 breaks, O6–O7 breaks and H12 moves from O3 to O7.", "unstable_mode_per_cm": "652i", "that_mode_mostly_changes": ["H5–O6", "O6–O7"], "free_energy_at_25_C_kJ_per_mol": {"ωB97M-V": 126.3, "PBE0-D3(BJ)": 99.3, "r²SCAN-D4": 59.8, "LC-ωPBE-D3(BJ)": 142.8, "CCSD(T)": 123.0, "ωB97M-V in C-PCM": 125.9}, "energy_without_thermal_terms_by_ωB97M-V_kJ_per_mol": 78.1, "centre": "Si2", "centre's_charge": 1.34, "centre's_neighbours": [{"atoms": "Si2–H5", "group": "H, which leaves", "length_ang": 1.609, "bond_order": 0.53, "charge": -0.18}, {"atoms": "Si2–O1", "group": "OH", "length_ang": 1.68, "bond_order": 0.69, "charge": -0.92, "hydrogen_bonds_accepted": 0, "angle_from_the_leaving_atom": 96}, {"atoms": "Si2–O3", "group": "OH", "length_ang": 1.748, "bond_order": 0.54, "charge": -0.85, "hydrogen_bonds_accepted": 1, "angle_from_the_leaving_atom": 159}, {"atoms": "Si2–Si4", "group": "SiH₃", "length_ang": 2.354, "bond_order": 0.88, "charge": 0.27, "angle_from_the_leaving_atom": 95}, {"atoms": "Si2–O6", "group": "O(O)", "length_ang": 1.7, "bond_order": 0.67, "charge": -0.58, "hydrogen_bonds_accepted": 0, "angle_from_the_leaving_atom": 63}], "other_changing_bonds": [{"atoms": "H5–O6", "length_ang": 1.738, "bond_order": 0.21}, {"atoms": "O6–O7", "length_ang": 1.705, "bond_order": 0.7}]}, "the products' complex"], "barrier_at_25_C_kJ_per_mol": {"ωB97M-V": 126.3, "PBE0-D3(BJ)": 99.3, "r²SCAN-D4": 59.8, "LC-ωPBE-D3(BJ)": 142.8, "CCSD(T)": 123.0, "ωB97M-V in C-PCM": 125.9}}, "net_reaction": {"about": "That bond's reaction with the neutral reagent, between separate molecules in the continuum with no explicit water, each at 1 mol/L but for water, which is pure. The path's own products may differ from these, as by taking up water. Against eight measured equilibria, ωB97M-V's net reactions are 28 kJ/mol (109%) too favourable for the four in which HF replaces a borate's OH, and 6 (47%) off on average for the rest.", "smiles": "OO + O[SiH](O)[SiH3] >> O + O[Si](O)(O)[SiH3]", "free_energy_at_25_C_kJ_per_mol": {"ωB97M-V": -448.6, "PBE0-D3(BJ)": -442.6, "r²SCAN-D4": -447.5, "LC-ωPBE-D3(BJ)": -448.8, "CCSD(T)": -459.9, "ωB97M-V in C-PCM": -446.1}, "energy_without_thermal_terms_by_ωB97M-V_kJ_per_mol": -467.0}, "starts_in_the_search": 7495, "series": ["Si–H, with OH or SiH₃ on the centre, in which what changes is the number of SiH₃ groups on the centre", "Si(SiH₃)–H, with H or OH on the centre, in which what changes is the number of OH groups on the centre", "Si(SiH₃)(OH)₂–H with each etchant"], "structures_ang": {"the separate cluster": ["O -0.580 -1.739 -0.447", "Si -0.658 -0.163 0.062", "O -0.784 -0.036 1.710", "Si 1.394 0.815 -0.506", "H -1.400 -2.255 -0.507", "H -1.851 0.473 -0.554", "H -1.647 -0.178 2.130", "H 1.439 2.221 -0.027", "H 2.509 0.057 0.121", "H 1.578 0.806 -1.981"], "the reactants' complex": ["O 0.735 0.700 -1.217", "Si -0.515 -0.341 -1.534", "O -1.467 -0.561 -0.188", "Si 0.336 -2.417 -2.242", "H -1.381 0.334 -2.524", "O -1.175 1.758 2.071", "O -2.392 1.563 1.323", "O -0.018 -0.752 2.090", "O 0.301 3.009 0.246", "O 2.321 -0.308 0.684", "H 1.428 0.350 -0.585", "H -0.390 0.145 2.270", "H 1.156 -3.020 -1.156", "H -0.770 -3.356 -2.571", "H 1.194 -2.257 -3.446", "H -0.611 2.292 1.435", "H -2.160 0.809 0.722", "H 2.743 -1.147 0.443", "H -0.154 -1.272 2.897", "H 0.444 2.258 -0.377", "H -0.204 3.665 -0.258", "H -1.006 -0.896 0.622", "H 1.587 -0.554 1.296"], "saddle 1": ["O 0.298 1.151 -1.908", "Si -1.248 0.849 -1.252", "O -2.397 0.173 -2.269", "Si -1.591 0.877 1.088", "H -1.765 2.267 -1.450", "O 0.047 -1.576 -2.171", "O -0.511 -0.981 -0.964", "O 2.494 0.950 -0.251", "O 1.392 -1.309 0.496", "O 0.926 -1.538 3.096", "H 0.350 1.988 -2.394", "H -2.384 -0.794 -2.329", "H -0.621 1.826 1.709", "H -1.502 -0.402 1.845", "H -2.952 1.438 1.330", "H 0.577 -0.831 -2.524", "H 0.437 -1.159 -0.142", "H 2.455 1.665 0.404", "H 1.739 1.121 -0.866", "H 1.189 -1.389 1.475", "H 1.916 -0.462 0.348", "H -0.021 -1.451 3.293", "H 1.172 -2.413 3.437"], "intermediate 1": ["O 0.588 -1.366 0.061", "Si -0.239 -0.786 -1.333", "O 0.369 -2.007 -2.424", "Si 0.825 0.901 -2.614", "H -1.656 -1.285 -1.388", "O -0.905 0.666 -0.392", "O -1.994 0.356 0.537", "O -1.230 -0.313 3.105", "O 1.147 -0.075 2.163", "O 0.668 2.227 1.150", "H 1.141 -2.142 -0.116", "H -0.102 -2.853 -2.387", "H 1.088 2.185 -1.906", "H 2.137 0.432 -3.148", "H -0.012 1.243 -3.803", "H 1.371 2.634 0.621", "H -2.535 -0.280 0.025", "H -1.603 -0.151 2.205", "H -1.490 -1.219 3.336", "H 1.098 0.898 1.837", "H 0.987 -0.628 1.299", "H 0.073 1.771 0.494", "H 0.273 -0.208 2.679"], "saddle 2": ["O 1.388 1.104 0.239", "Si 0.438 0.016 1.125", "O -1.061 0.723 0.643", "Si 0.332 0.388 3.456", "H 1.682 -0.960 1.340", "O 0.261 -1.543 0.448", "O -1.167 -1.886 -0.344", "O -0.531 -0.769 -2.522", "O 1.932 -0.046 -2.220", "O -1.533 1.503 -1.890", "H 0.950 1.934 -0.006", "H -1.855 0.271 0.964", "H -0.597 1.460 3.920", "H 1.687 0.724 3.984", "H -0.083 -0.869 4.147", "H -2.486 1.612 -2.032", "H -1.063 -2.853 -0.373", "H -0.798 -1.305 -1.665", "H 0.469 -0.566 -2.449", "H 1.870 0.378 -1.329", "H 2.576 -0.765 -2.120", "H -1.423 1.306 -0.920", "H -0.987 0.143 -2.396"], "the products' complex": ["O 1.114 0.249 -1.351", "Si -0.437 0.783 -1.377", "O -1.359 0.005 -0.256", "Si -0.625 3.068 -0.886", "H -1.773 0.711 -3.219", "O 1.344 -2.955 0.715", "O -0.894 0.429 -2.925", "O 1.952 -0.311 1.176", "O -0.389 0.429 2.342", "O -1.217 -2.638 -0.156", "H 1.515 0.087 -0.460", "H -1.346 -1.000 -0.249", "H 0.217 3.871 -1.812", "H -2.033 3.532 -1.014", "H -0.173 3.332 0.506", "H 1.641 -2.043 0.947", "H 1.399 -3.457 1.543", "H -0.861 0.333 1.485", "H 2.766 0.036 1.571", "H -0.482 1.366 2.574", "H 1.200 0.029 1.727", "H -0.288 -2.806 0.152", "H -1.272 -3.048 -1.033"], "saddle 3": ["O 0.535 -0.882 -0.321", "Si 0.853 0.746 -0.739", "O 2.480 0.805 -0.088", "Si 0.091 2.483 0.692", "H 1.371 0.958 -2.115", "O -1.102 -0.109 -2.547", "O -0.894 0.828 -1.443", "O -2.930 0.170 -0.042", "O 2.566 -2.500 0.579", "O -1.610 -1.627 0.872", "H 3.432 -2.174 0.287", "H 2.559 0.678 0.870", "H -1.379 2.702 0.809", "H 0.676 3.787 0.256", "H 0.598 2.249 2.077", "H -0.892 -0.967 -2.131", "H -0.725 -1.392 0.406", "H -3.151 0.833 0.633", "H -2.160 0.559 -0.602", "H 1.309 -1.406 -0.001", "H 2.616 -2.480 1.548", "H -1.899 -2.486 0.521", "H -2.344 -0.774 0.479"], "intermediate 2": ["O 1.420 0.096 0.413", "Si 0.279 0.456 -1.191", "O 0.488 -1.192 -1.504", "Si -1.523 1.006 0.221", "H 1.348 1.428 -1.527", "O -0.466 0.876 -2.746", "O -1.704 0.131 -2.942", "O -0.398 -3.167 0.202", "O 2.196 2.336 1.655", "O 0.586 -1.650 2.225", "H 1.725 0.925 0.878", "H 1.476 2.987 1.613", "H -2.623 1.726 -0.477", "H -1.063 1.880 1.337", "H -2.108 -0.214 0.844", "H 0.146 -1.461 -2.371", "H -2.359 0.846 -3.029", "H -1.366 -3.191 0.146", "H -0.120 -2.481 -0.451", "H 1.108 -0.545 1.123", "H 2.944 2.770 1.212", "H -0.128 -1.283 2.768", "H 0.142 -2.279 1.600"], "saddle 4": ["O 2.018 -0.046 0.001", "Si 0.836 0.080 1.188", "O -0.144 1.153 0.215", "Si 1.380 1.558 2.937", "H 1.269 -1.245 1.990", "O -0.376 -1.080 1.455", "O -1.919 -0.643 0.873", "O -1.890 -2.172 -1.337", "O -0.553 -0.792 -3.200", "O 0.176 1.404 -2.213", "H 2.752 -0.638 0.222", "H -1.087 0.911 0.346", "H 1.646 2.953 2.479", "H 2.587 1.105 3.687", "H 0.265 1.632 3.926", "H 1.123 1.528 -2.403", "H -2.435 -0.868 1.666", "H -1.936 -1.659 -0.486", "H -1.428 -2.995 -1.114", "H -1.057 -1.315 -2.510", "H -1.170 -0.667 -3.938", "H 0.062 1.301 -1.137", "H -0.119 0.496 -2.648"]}, "run_times": ["search by a learned potential (OrbMol-v2) plus a model of solvation, 3 runs (11 to 23 atoms): 36 to 943 s each on 16 vCPUs (AMD EPYC).", "convergence of saddles, with the descents to their ends, by B3LYP-D4 in C-PCM water, in PySCF, 4 runs (23 atoms): 404 to 514 s each on 8 vCPUs (AMD EPYC, Intel Xeon).", "relaxation of the lowest candidates by B3LYP-D4 in C-PCM water, in PySCF, 4 runs (23 atoms): 234 to 260 s each on 8 vCPUs (AMD EPYC, Intel Xeon).", "vibrations by B3LYP-D4 in C-PCM water, in PySCF, 8 runs (23 atoms): 345 to 574 s each on 16 vCPUs (AMD EPYC, Intel Xeon).", "search by a learned potential (OrbMol-v2) plus a model of solvation, 3 runs (3 to 10 atoms): 10 to 215 s each on 4 vCPUs (AMD EPYC).", "relaxation of the lowest candidates by B3LYP-D4 in C-PCM water, in PySCF, 5 runs (3 to 13 atoms): 17 to 130 s each on 4 vCPUs (AMD EPYC).", "vibrations by B3LYP-D4 in C-PCM water, in PySCF, 5 runs (3 to 13 atoms): 7 to 184 s each on 4 vCPUs (AMD EPYC, Intel Xeon).", "def2-TZVPD single points in PySCF, in four functionals in SMD water, and in ωB97M-V also in C-PCM and a vacuum, 13 runs (3 to 23 atoms): 18 to 739 s each on 4 vCPUs (AMD EPYC, Intel Xeon)."]}